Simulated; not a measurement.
{"formula": "La4RhAu3", "space_group": "Pmm2", "property": "electric field gradients and quadrupole couplings", "method": {"name": "r²SCAN", "program": "dft", "known_error": "These runs use's own PAW data, which differ from the ground state's."}, "notes": ["The gradients are for atoms at rest. Vzz is the tensor's principal value of largest size. A coupling is the size of eQVzz/h, for the isotope's tabulated quadrupole moment Q (Stone, IAEA, INDC(NDS)-0833, 2021). A site's number counts its element's sites in the structure's order.", "Spin–orbit coupling is left out, which can move the gradients at and beside Au. In our tests it moved some heavy elements' by next to nothing, and Bi's in Bi₂Se₃ by over half."], "caution": "Some of these results are doubtful; see the notes after them.", "values": {"sites": {"La1": {"Vzz_1e21_V_per_m2": 12.5, "asymmetry": 0.67, "isotope": "139La", "quadrupole_coupling_size_MHz": 62.1, "highest_NQR_line_MHz": 12.7}, "La2": {"Vzz_1e21_V_per_m2": 0.63, "asymmetry": 0.58, "isotope": "139La", "quadrupole_coupling_size_MHz": 3.13, "highest_NQR_line_MHz": 0.648}, "La3": {"Vzz_1e21_V_per_m2": -2.29, "asymmetry": 0.67, "isotope": "139La", "quadrupole_coupling_size_MHz": 11.4, "highest_NQR_line_MHz": 2.33}, "La4": {"Vzz_1e21_V_per_m2": 3.87, "asymmetry": 0.66, "isotope": "139La", "quadrupole_coupling_size_MHz": 19.3, "highest_NQR_line_MHz": 3.94}, "Rh": {"Vzz_1e21_V_per_m2": 10.6, "asymmetry": 0.81}, "Au1": {"Vzz_1e21_V_per_m2": 12.0, "asymmetry": 0.74, "Vzz_axis": "along a", "isotope": "197Au", "quadrupole_coupling_size_MHz": 158, "highest_NQR_line_MHz": 86.0}, "Au2": {"Vzz_1e21_V_per_m2": 21.8, "asymmetry": 0.02, "Vzz_axis": "along a", "isotope": "197Au", "quadrupole_coupling_size_MHz": 288, "highest_NQR_line_MHz": 144}, "Au3": {"Vzz_1e21_V_per_m2": -15.4, "asymmetry": 0.52, "Vzz_axis": "along b", "isotope": "197Au", "quadrupole_coupling_size_MHz": 204, "highest_NQR_line_MHz": 106}}}, "structure": {"cell": {"a": 4.055, "b": 4.793, "c": 11.032}, "sites": [["La", "1a", 0, 0, 0], ["La", "1b", 0, 0.5, 0.2916], ["La", "1c", 0.5, 0, 0.5377], ["La", "1d", 0.5, 0.5, 0.7963], ["Rh", "1a", 0, 0, 0.761], ["Au", "1b", 0, 0.5, 0.578], ["Au", "1c", 0.5, 0, 0.2458], ["Au", "1d", 0.5, 0.5, 0.0734]], "relaxed_in": "r²SCAN", "starting_structure": "a calculated one from the Alexandria database"}, "ground_state": {"method": "r²SCAN", "program": "dft", "energy_above_hull_meV_per_atom": 4, "magnetic_order": "none"}, "notes_on_the_results": {"notes": ["By Löwdin's projections in the DFT code, Au1's d orbitals hold 9.55 electrons, and dxy + dx²−y² − (dxz + dyz)/2 − dz² is −0.01, with z along the axis of Vzz; Au2's d orbitals hold 9.59 electrons, and dxy + dx²−y² − (dxz + dyz)/2 − dz² is −0.01, with z along the axis of Vzz; Au3's d orbitals hold 9.56 electrons, and dxy + dx²−y² − (dxz + dyz)/2 − dz² is 0.00, with z along the axis of Vzz. These counts move charge from anions to cations, so they compare only between sites with like neighbours, and to about 0.03 electron. A positive imbalance makes Vzz more positive, but uneven p orbitals, which aren't counted, often outweigh it.", "The gradient at Au1, Au2 and Au3 is less sure than the known error says. Those of linear gold(I) were 11 to 38% too small, and those of square-planar gold(III) up to 1.9 mm/s off, most of all where the measured one is near zero.", "At La1, La2, La3, La4 and Rh, a coarser mesh of k-points may change the gradient by up to a quarter, or by 0.04 × 10²¹ V/m² where it is small.", "Where the asymmetry is near 1, Vzz's sign and axis say little."]}, "run_times": {"this_property": ["r²SCAN single point with electric field gradients (8 atoms, 1,800 k-points): 39 s on 16 vCPUs (Intel Xeon).", "r²SCAN single point with electric field gradients on a coarser k-mesh as a check (8 atoms, 858 k-points): 3.6 min on 4 vCPUs (Intel Xeon).", "r²SCAN single point (8 atoms, 432 k-points): 69 s on 4 vCPUs (AMD EPYC).", "Together these used 29 vCPU-minutes."]}}